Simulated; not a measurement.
{"material": "amorphous Ge₃₁S₃₆Te₃₃", "nominal_atomic_percent": {"Ge": 31.0, "S": 36.0, "Te": 33.0}, "how_its_cells_were_made": "A learned potential (a NEP) cooled 6 melts of about 100 atoms (starting temperature 1200 K) at 0.7 K/ps, under 0.3 GPa, and another, PET-MAD, annealed them. VASP, in r²SCAN+rVV10 without spin, then relaxed each glass's atoms and volume at 0 K. The melts were cooled under a load, which was chosen to bring six trial glasses near their measured densities. So fast a quench leaves more disorder than a real glass has, and the composition may really crystallise or unmix.", "cell": "Number 5 of 6. One cell's values scatter about the glass's.", "atoms_in_the_cell": {"Ge": 31, "S": 36, "Te": 33}, "structure": {"method": "A learned potential's quench, last relaxed in r²SCAN+rVV10 by our DFT code.", "cubic_cell_side_angstrom": 14.477, "positions_angstrom": {"Ge": [[2.78, 12.24, 0.53], [4.39, 9.71, 10.14], [11.52, 6.92, 7.57], [8.91, 3.42, 9.19], [11.34, 13.95, 3.38], [11.37, 3.52, 0.7], [5.78, 2.28, 3.3], [13.17, 6.91, 10.01], [10.64, 0.38, 9.62], [0.08, 3.17, 13.93], [7.19, 11.46, 14.26], [4.55, 0.47, 0.55], [0.18, 8.0, 3.27], [9.4, 13.07, 12.36], [12.4, 11.64, 8.92], [14.36, 9.66, 0.11], [0.23, 5.5, 6.74], [8.64, 12.75, 3.73], [3.31, 1.47, 5.72], [6.76, 8.58, 8.08], [13.59, 1.58, 2.47], [6.55, 14.24, 6.27], [0.4, 12.72, 7.13], [8.13, 4.67, 0.75], [7.98, 9.95, 10.99], [12.32, 3.6, 9.37], [5.8, 1.61, 9.28], [1.22, 10.76, 9.82], [3.52, 2.22, 12.09], [14.26, 0.53, 4.58], [11.36, 10.14, 11.91]], "S": [[0.76, 2.72, 1.55], [13.0, 11.28, 6.87], [11.78, 2.85, 2.83], [7.12, 2.95, 10.49], [12.15, 0.26, 5.32], [9.65, 0.67, 11.62], [12.72, 14.14, 1.63], [14.03, 4.7, 10.27], [9.6, 1.63, 8.04], [5.32, 10.29, 8.22], [2.67, 14.27, 1.53], [8.68, 9.27, 8.99], [14.12, 12.33, 10.26], [8.64, 13.25, 14.42], [11.73, 9.68, 9.75], [11.5, 12.28, 12.42], [4.66, 2.47, 14.0], [10.49, 4.06, 10.64], [9.29, 0.33, 3.1], [6.25, 0.53, 1.99], [12.48, 2.41, 13.6], [9.42, 9.21, 12.54], [1.92, 10.94, 7.76], [9.27, 2.84, 0.22], [3.61, 4.25, 11.16], [10.46, 12.78, 8.88], [10.68, 11.82, 3.56], [4.32, 0.68, 10.65], [3.08, 11.27, 11.05], [6.7, 14.22, 8.53], [7.78, 12.17, 11.09], [8.08, 12.64, 5.92], [5.97, 9.16, 11.67], [12.9, 8.87, 12.94], [13.88, 7.47, 7.78], [3.59, 2.56, 3.8]], "Te": [[2.85, 7.27, 5.9], [8.21, 8.67, 2.28], [1.96, 7.89, 1.16], [12.85, 9.55, 2.25], [6.18, 7.73, 0.5], [8.3, 5.27, 7.46], [13.93, 5.65, 4.08], [5.98, 4.6, 2.26], [3.9, 7.06, 3.35], [0.88, 1.99, 6.43], [7.24, 2.14, 5.45], [0.52, 12.07, 13.77], [6.22, 6.22, 9.13], [4.15, 13.5, 5.53], [3.45, 10.2, 2.05], [4.62, 3.17, 7.4], [7.02, 8.22, 5.55], [11.97, 4.27, 6.87], [4.83, 12.93, 13.42], [9.44, 9.52, 5.47], [6.74, 11.4, 2.53], [11.41, 7.61, 4.97], [1.15, 9.34, 5.24], [0.87, 8.38, 11.14], [13.08, 1.14, 9.61], [7.4, 6.08, 13.17], [0.95, 12.7, 4.4], [11.86, 6.07, 0.66], [1.12, 1.37, 12.33], [9.59, 6.02, 2.46], [0.25, 5.73, 13.66], [3.06, 7.51, 9.63], [2.36, 3.82, 9.14]]}}, "density": {"method": "The volume that VASP's r²SCAN+rVV10 gave after the learned potential's quench.", "known_error": "It was about 4% under the measured density in 32 chalcogenide glasses and films.", "g_per_cm3": 4.17}, "thermal_conductivity": {"method": "Calculated by the harmonic theory of Allen and Feldman, in r²SCAN+rVV10 without spin, by our plane-wave PAW DFT code. That relaxed the cell's atoms again at its volume, to 0.003 eV/Å, and found its force constants by perturbation theory, at 300 eV and Γ. They were interpolated to 4×4×4 wavevectors, with the long-ranged forces of the Born charges. A mode's diffusivity sums its couplings to the others by the heat flux, and we gave that sum's delta function a Gaussian's standard deviation of 0.45 meV, which is four spacings of the lower half of the modes. The modes have Bose–Einstein statistics, and the structure is frozen at every temperature. Anharmonicity, the long free paths of sound waves, any electrons' heat and a film's interfaces are left out.", "known_error": "It usually reads low, and it failed its check on changes. For about 35 chalcogenide glasses and films at room temperature, it gave a median of about 0.75 of the measured value, and 0.6 to 1.15 for eight in ten. Most bulk selenides read about 0.7, as did Ge₂Sb₂Te₅, the best-measured film, while one laboratory's films and two Te-rich glasses mostly read high. It followed the changes among bulk Ge–Ga–Se glasses, but among like tellurides it did worse than assuming none. Other temperatures are unchecked, and many such glasses soften or crystallise below 600 K.", "at_300_k_w_per_m_k": 0.161, "along_x_y_and_z_at_300_k_w_per_m_k": [0.19, 0.146, 0.146], "by_temperature_w_per_m_k": {"100 K": 0.14, "150 K": 0.151, "200 K": 0.156, "250 K": 0.159, "300 K": 0.161, "400 K": 0.163, "500 K": 0.163, "600 K": 0.164}}, "dielectric_response": {"method": "Perturbation theory in r²SCAN+rVV10 by our DFT code, on one shifted k-point, with the ions' part from the harmonic modes at Γ. One soft mode can dominate that part in a cell.", "known_error": "These weren't checked against measurements, and defect levels in a quenched cell's gap can inflate them. In 99 chalcogenide cells the electronic constant was a median 6% above that of a method in VASP, and the static one 9%. In this cell, the program warned that the k-points may be too few for this response.", "electronic_dielectric_constant": 8.82, "static_dielectric_constant": 15.9, "mean_born_charges_e": {"Ge": 2.5, "S": -1.79, "Te": -0.4}}, "run_times": ["r²SCAN+rVV10 relaxation, perturbation theory with a field and Allen–Feldman sums in our DFT code (100 atoms): 889 s on 16 vCPUs (AMD EPYC)."]}